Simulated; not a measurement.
{"formula": "BaLaZnRuO6", "space_group": "P1", "property": "electric field gradients and quadrupole couplings", "method": {"name": "r²SCAN", "program": "our DFT code", "known_error": "In our tests on 74 crystals, none a known magnet or with a U, 83 quadrupole couplings lay typically 10% from the measured ones, but small ones can be far off, and in four salts with nearly degenerate d orbitals Fe's Mössbauer splittings were mostly 1.6 to 3 times too large."}, "notes": ["The gradients are for atoms at rest. Vzz is the tensor's principal value of largest size. A coupling is the size of eQVzz/h, for the isotope's tabulated quadrupole moment Q (Stone, IAEA, INDC(NDS)-0833, 2021). A site's number counts its element's sites in the structure's order.", "The gradients are those of the magnetic state, whose order, uneven filling of the orbitals or slight distortion can give a site a gradient or an asymmetry that the structure's symmetry forbids. Where it makes a site's atoms differ, the largest is given. An NQR line leaves out the hyperfine field of that order, which would split it.", "The remaining notes are on the crystal's structure and ground state.", "r²SCAN can choose the wrong magnetic order, or give one to a crystal that really has none."], "caution": "The crystal's structure or ground state is in some doubt; see the notes after the results.", "values": {"sites": {"Ba": {"Vzz_1e21_V_per_m2": -6.37, "asymmetry": 0.24, "isotope": "137Ba", "quadrupole_coupling_size_MHz": 36.4, "highest_NQR_line_MHz": 18.4}, "La": {"Vzz_1e21_V_per_m2": -9.65, "asymmetry": 0.16, "Vzz_axis": "at 36° to its shortest bond (to O)", "isotope": "139La", "quadrupole_coupling_size_MHz": 48.1, "highest_NQR_line_MHz": 10.3}, "Zn": {"Vzz_1e21_V_per_m2": 0.74, "asymmetry": 0.4, "isotope": "67Zn", "quadrupole_coupling_size_MHz": 2.2, "highest_NQR_line_MHz": 0.64}, "Ru": {"Vzz_1e21_V_per_m2": -0.47, "asymmetry": 0.78, "isotope": "101Ru", "quadrupole_coupling_size_MHz": 5.2, "highest_NQR_line_MHz": 1.43}, "O1": {"Vzz_1e21_V_per_m2": 7.54, "asymmetry": 0.38, "isotope": "17O", "quadrupole_coupling_size_MHz": 4.67, "highest_NQR_line_MHz": 1.36}, "O2": {"Vzz_1e21_V_per_m2": 7.39, "asymmetry": 0.33, "isotope": "17O", "quadrupole_coupling_size_MHz": 4.58, "highest_NQR_line_MHz": 1.34}, "O3": {"Vzz_1e21_V_per_m2": 7.55, "asymmetry": 0.43, "isotope": "17O", "quadrupole_coupling_size_MHz": 4.68, "highest_NQR_line_MHz": 1.36}, "O4": {"Vzz_1e21_V_per_m2": 7.84, "asymmetry": 0.4, "isotope": "17O", "quadrupole_coupling_size_MHz": 4.85, "highest_NQR_line_MHz": 1.41}, "O5": {"Vzz_1e21_V_per_m2": 7.57, "asymmetry": 0.43, "isotope": "17O", "quadrupole_coupling_size_MHz": 4.69, "highest_NQR_line_MHz": 1.36}, "O6": {"Vzz_1e21_V_per_m2": 7.7, "asymmetry": 0.36, "isotope": "17O", "quadrupole_coupling_size_MHz": 4.77, "highest_NQR_line_MHz": 1.4}}}, "structure": {"cell": {"a": 5.619, "b": 5.652, "c": 5.682, "alpha": 91.15, "beta": 119.58, "gamma": 119.59}, "sites": [["Ba", "1a", 0, 0, 0], ["La", "1a", 0.9838, 0.493, 0.4916], ["Zn", "1a", 0.4989, 0.2512, 0.7504], ["Ru", "1a", 0.5035, 0.7524, 0.252], ["O", "1a", 0.0211, 0.536, 0.0694], ["O", "1a", 0.4109, 0.4955, 0.9315], ["O", "1a", 0.5189, 0.4965, 0.4791], ["O", "1a", 0.5822, 1.0333, 0.5331], ["O", "1a", 0.5234, 0.0243, 0.0406], ["O", "1a", 0.9887, 0.9355, 0.4646]], "relaxed_in": "r²SCAN", "starting_structure": "a calculated one from the Materials Project"}, "ground_state": {"method": "r²SCAN", "program": "our DFT code", "energy_above_hull_meV_per_atom": 20, "magnetic_order": "antiferromagnetic"}, "repeats": [{"of": "a calculation of field gradients", "report": ["Electric field gradients at La, by VASP in r²SCAN, for the crystal at rest. Vzz is the tensor's principal value of largest size, in 10²¹ V/m², and η its asymmetry. C_Q is the size of eQVzz/h, for ¹³⁹La, which has spin 7/2 and Q = +206 mb. Every atom is held where it was in our DFT code's calculation of the field gradients.", "La: Vzz = −9.39 at 36° to its shortest bond (to O) and η = 0.16, so ¹³⁹La has C_Q = 46.8 MHz and its highest NQR line at 10.00 MHz.", "Vzz at other sites: Ba −6.24, Zn +0.70, Ru −0.49 (with η = 0.83, so of unsure sign), O1 +7.65, O2 +7.51, O3 +7.67, O4 +7.94, O5 +7.69, O6 +7.82.", "In our tests in r²SCAN, gradients of over 10²¹ V/m² differed between the two codes by 2.5% in the median, and by 14% or more at one site in ten.", "The number of sites follows from the structure, which the repeat holds, so it isn't checked."]}], "notes_on_the_results": {"notes": ["The remaining notes are on the crystal's structure and ground state.", "Without a U, the gap in r²SCAN of a compound with moments on an open d shell can be several times too narrow.", "The ground state leaves out spin–orbit coupling, which is strong on Ru, and can change or remove the moments, and with them the order and any gap."]}, "run_times": {"this_property": ["Our DFT code, r²SCAN single point with electric field gradients (20 atoms, 196 k-points, spin-polarised): 1.8 min on 16 vCPUs (AMD EPYC)."]}}